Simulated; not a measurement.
{"material": "amorphous Al₆₁Si₂₁La₁₈ oxynitride with 40% N", "nominal_atomic_percent": {"Al": 26.1, "La": 7.7, "N": 22.89, "O": 34.33, "Si": 8.98}, "how_its_cells_were_made": "The learned potential PET-MAD-S 1.6 cooled 6 melts of about 98 atoms (starting temperature 3700 to 4200 K) at 81 to 92 K/ps, with its pressure corrected to DFT's, to 45% of their starting temperature, and then to 300 K in a few ps. VASP, in r²SCAN+rVV10 without spin, then relaxed each glass's atoms and volume at 0 K. Springs kept the hot anions from pairing. So fast a quench leaves more disorder than a real glass has, and the composition may really crystallise or unmix.", "cell": "Number 3 of 6. One cell's values scatter about the glass's.", "atoms_in_the_cell": {"Al": 25, "La": 8, "N": 23, "O": 33, "Si": 9}, "structure": {"method": "A learned potential's quench, last relaxed in r²SCAN+rVV10 by our DFT code.", "cubic_cell_side_angstrom": 10.654, "positions_angstrom": {"Al": [[8.59, 3.1, 3.36], [0.69, 0.57, 3.52], [9.6, 5.68, 5.23], [2.08, 7.04, 0.95], [9.7, 5.9, 2.37], [0.37, 3.16, 2.04], [6.37, 5.88, 8.03], [0.87, 2.75, 7.96], [3.76, 2.16, 8.45], [10.6, 2.83, 4.98], [5.41, 8.29, 9.11], [9.06, 1.79, 9.28], [2.53, 9.6, 8.22], [2.22, 4.38, 10.12], [7.37, 9.12, 6.52], [0.09, 8.43, 10.1], [9.04, 7.29, 8.42], [4.73, 7.97, 6.52], [8.7, 4.02, 6.9], [5.33, 0.2, 8.19], [4.42, 5.82, 2.96], [4.51, 6.13, 0.43], [7.76, 10.03, 10.03], [7.63, 7.22, 0.04], [3.27, 6.48, 8.15]], "La": [[5.07, 9.16, 1.92], [8.26, 10.25, 3.44], [1.88, 0.34, 0.52], [3.46, 2.72, 3.62], [6.44, 1.82, 5.6], [1.86, 8.35, 3.78], [9.42, 4.56, 10.37], [10.18, 10.46, 6.92]], "N": [[8.11, 3.19, 8.5], [5.54, 2.02, 8.03], [2.45, 2.32, 7.25], [1.35, 8.71, 0.76], [8.95, 3.93, 5.01], [3.8, 8.28, 8.21], [2.97, 6.04, 10.02], [10.62, 6.76, 9.3], [4.54, 4.54, 1.51], [5.66, 9.98, 6.61], [4.0, 8.61, 4.92], [4.69, 6.06, 6.87], [9.69, 5.66, 7.09], [5.89, 6.02, 4.13], [8.78, 8.56, 10.09], [9.47, 4.08, 2.11], [0.93, 6.2, 2.23], [1.15, 3.6, 3.68], [3.75, 7.2, 1.89], [7.24, 2.02, 2.82], [3.99, 0.99, 5.29], [6.18, 2.57, 0.06], [5.8, 7.35, 10.58]], "O": [[9.73, 1.65, 3.94], [3.53, 3.12, 9.95], [3.58, 0.34, 8.86], [8.94, 8.55, 7.19], [1.81, 6.4, 7.22], [1.12, 3.69, 0.57], [7.27, 0.07, 0.98], [6.99, 4.97, 6.56], [0.15, 1.72, 9.16], [10.55, 9.74, 4.14], [3.95, 1.81, 1.48], [3.05, 5.36, 3.95], [10.28, 2.7, 6.75], [8.4, 0.32, 8.7], [2.29, 10.5, 2.93], [7.0, 8.06, 2.53], [0.5, 1.39, 1.93], [8.65, 6.3, 1.07], [5.81, 10.44, 3.88], [7.82, 6.18, 9.14], [0.89, 9.56, 8.88], [6.41, 7.76, 7.67], [8.72, 2.06, 0.33], [1.01, 4.37, 8.68], [2.04, 10.25, 6.64], [6.03, 9.89, 9.48], [1.3, 1.41, 5.03], [5.74, 4.57, 9.05], [5.08, 3.7, 5.16], [0.58, 6.07, 4.76], [8.74, 6.51, 3.83], [8.13, 0.02, 5.78], [7.3, 8.21, 5.05]], "Si": [[0.5, 5.88, 7.97], [1.45, 5.28, 3.61], [7.3, 1.76, 1.15], [5.56, 5.19, 5.63], [2.53, 1.07, 6.1], [4.64, 3.06, 0.68], [4.75, 10.1, 5.1], [7.15, 7.13, 3.87], [6.45, 3.1, 9.04]]}}, "density": {"method": "The volume that VASP's r²SCAN+rVV10 gave after the learned potential's quench.", "known_error": "It was 4% from the measured density (root mean square) in 45 oxide glasses and dense films.", "g_per_cm3": 3.97}, "thermal_conductivity": {"method": "Calculated by the harmonic theory of Allen and Feldman, in r²SCAN+rVV10 without spin, by our plane-wave PAW DFT code. That relaxed the cell's atoms again at its volume, to 0.003 eV/Å, and found its force constants by perturbation theory, at 500 eV and Γ. They were interpolated to 4×4×4 wavevectors, with the long-ranged forces of the Born charges. A mode's diffusivity sums its couplings to the others by the heat flux, and we gave that sum's delta function a Gaussian's standard deviation of 1.5 meV, which is four spacings of the lower half of the modes. The modes have Bose–Einstein statistics, and the structure is frozen at every temperature. Anharmonicity, the long free paths of sound waves, any electrons' heat and a film's interfaces are left out.", "known_error": "It usually reads low, and it failed its check on films. For about 55 bulk oxide glasses at room temperature, it gave a median 0.8 of the measured value, and 0.65 to 1.1 for eight in ten. About a quarter of those were measured as diffusivities, which we multiplied by our own heat capacities. For 19 oxide and nitride films the median was 0.8 too, but that range was 0.5 to 1.6, and it predicted the changes between one laboratory's films no better than assuming none. In–Zn and In–Ga–Zn oxides read 0.45 to 0.75, and no oxide of Hf or Zr could be checked. Other temperatures are nearly unchecked, and the cold values can be much lower still, as Si₃N₄'s was at 100 K.", "at_300_k_w_per_m_k": 0.969, "along_x_y_and_z_at_300_k_w_per_m_k": [1.02, 0.943, 0.943], "by_temperature_w_per_m_k": {"100 K": 0.388, "150 K": 0.6, "200 K": 0.762, "250 K": 0.881, "300 K": 0.969, "400 K": 1.08, "500 K": 1.15, "600 K": 1.19}}, "dielectric_response": {"method": "Perturbation theory in r²SCAN+rVV10 by our DFT code, on a shifted 2×2×2 mesh, with the ions' part from the harmonic modes at Γ. One soft mode can dominate that part in a cell.", "known_error": "These weren't themselves checked against measurements. In 356 oxide cells both constants were a median 2% above those of a method in VASP, whose static constant erred by about 25% against measured oxides. That one was 1.6 to 1.8 times too high for five of nine films with much La or Zr, and only 0.4 to 0.6 of the four highest measured constants, those of Nb₂O₅, SrTa₂O₆, LaLuO₃ and a bismuth borate.", "electronic_dielectric_constant": 3.78, "static_dielectric_constant": 12.8, "mean_born_charges_e": {"Al": 2.66, "La": 3.99, "N": -2.45, "O": -2.13, "Si": 3.14}}, "run_times": ["r²SCAN+rVV10 relaxation, perturbation theory with a field and Allen–Feldman sums in our DFT code (98 atoms): 359 s on 16 vCPUs (AMD EPYC)."]}